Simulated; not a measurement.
{"formula": "V2O3", "space_group": "R-3c", "property": "relaxed structure and ground state", "method": {"name": "r²SCAN+rVV10", "program": "dft", "in_general": "The crystal is relaxed with density functional theory in a plane-wave PAW code, using r²SCAN+rVV10, with spin. That is r²SCAN, a meta-GGA functional, with the nonlocal rVV10 term for dispersion forces. DFT starts from a learned potential's guess (PET-MAD or PET-OMat) where that lies near the starting structure, and from the starting structure too where the guess goes far. A few collinear magnetic orders are tried wherever a moment survives, and the relaxation keeps the starting symmetry unless such an order lowers it. All this is at 0 K, for perfectly ordered crystals, without zero-point energy, spin–orbit coupling or a Hubbard U.", "caveats": ["In our tests, without rVV10, r²SCAN made most magnetic metals' net moments too large, a few by over half. A weak moment can be several times too large, and even a large one may not be real.", "The ground state's runs didn't search the filling of the open d or f shell, so a state of lower energy, perhaps with a gap, may have been missed."]}, "notes": ["In our tests, without rVV10, r²SCAN made most magnetic metals' net moments too large, a few by over half. A weak moment can be several times too large, and even a large one may not be real."], "caution": "Some of these results are doubtful; see the notes after them.", "structure": {"cell": {"a": 4.941, "c": 13.938}, "sites": [["V", "12c", 0, 0, 0.1542], ["O", "18e", 0.3133, 0, 0.25]], "relaxed_in": "r²SCAN+rVV10", "starting_structure": "a measured one from the Crystallography Open Database", "before_relaxation": {"space_group": "R-3c", "cell": {"a": 4.942, "c": 14.016}, "sites": [["V", "12c", 0, 0, 0.1533], ["O", "18e", 0.3198, 0, 0.25]]}}, "values": {"volume_Å3_per_atom": 9.82, "density_g_per_cm3": 5.07, "formation_energy_eV_per_atom": -2.703, "cohesive_energy_eV_per_atom": 6.39, "band_gap_eV": 0.0, "magnetic_order": "antiferromagnetic", "net_spin_moment_μB_per_formula_unit": 0.0, "largest_atomic_spin_moment_μB": 1.35}, "measured": ["Measured at an unlisted temperature: a = 4.942 Å and c = 14.016 Å (Rozier et al., Zeitschrift für anorganische und allgemeine Chemie 628, 1236, 2002; COD 1532124). The relaxed volume is 0.6% smaller. In the measured cell, the relaxed fractional coordinates put every atom within 0.04 Å of its measured place."], "notes_on_the_results": {"notes": ["Relaxed V₂O₃: space group R-3c, 10 atoms in the primitive cell, 9.82 Å³ per atom, 5.07 g/cm³", "Neighbours: V has 6 O (3 at 1.97 and 3 at 2.04 Å) [VO₆ octahedron, angles 82 to 97°]. O has 4 V (2 at 1.97 and 2 at 2.04 Å). The shortest V–V distance is 2.67 Å.", "Formation energy: −2.703 eV per atom, from bcc V (space group Im-3m) and O₂ molecules.", "Cohesive energy: 6.39 eV per atom, from free atoms. The elements' own are V 4.93, O 2.85. The calculated values leave out spin–orbit coupling, which lowers the cohesive energy of this crystal by 0.02 eV per atom, to 6.37. That estimate has only the changes in the elements' own cohesive energies.", "Magnetism: undecided, since the states that were compared may fill their orbitals differently. The results here are for the one that ends lowest, which is antiferromagnetic, with no net moment. Spins are parallel out to 2.67 Å, and opposed in 2/3 of the V–V pairs at 2.87 Å and in 2/3 at 3.47 Å. The spins form alternating (110) layers, 2.5 Å apart. The moments within atomic spheres, whose radii are about 0.4 of each atom's shortest bond and so grow with it, are V ±1.35 μB.", "This is the lowest state found from 13 collinear starts. On the structure relaxed from parallel spins, rougher runs with fewer k-points give the states these energies in meV per V, by the share of V–V pairs that are opposed: none at 2.72 Å, 1/3 at 2.89 Å and 1/3 at 3.69 Å, −10.6; this order (none at 2.72 Å, 2/3 at 2.89 Å and 2/3 at 3.69 Å), −2.9; all at 2.72 Å, 1/3 at 2.89 Å and 2/3 at 3.69 Å, −1.2; all at 2.72 Å, 2/3 at 2.89 Å and 1/3 at 3.69 Å, −0.4; parallel, 0. With each relaxed and with the full k-points, this state lies 27 meV per V below parallel spins. The order that is lowest in the list ends 8.5 meV per V above this one. The list leaves out further states, from +16.8 up.", "This order drops a symmetry axis through the V ions, whose partly filled d level can then take a filling of its orbitals that parallel spins may have missed. So its difference from parallel spins may not be a coupling of the spins and isn't counted as one, and the order is in doubt.", "This order strains the crystal by up to 1.5% and shifts atoms by up to 0.04 Å, which is averaged out in the structure above. Before that averaging, V has 6 O at 1.94 to 2.07 Å.", "Band gap (r²SCAN+rVV10): none, so it is a metal. The density of states at the Fermi level, averaged over about 0.1 eV, is 0.48 per eV per atom."], "on_the_method": {"caveats": ["This order drops a symmetry axis through the V ions, whose partly filled d level can then take a filling of its orbitals that parallel spins may have missed. So its difference from parallel spins may not be a coupling of the spins and isn't counted as one, and the order is in doubt."]}}, "run_times": {"this_calculation": ["r²SCAN+rVV10 single point, 7 runs (10 atoms): from 6 s (6×6×6 k-mesh, light settings) to 51 s (6×6×6 k-mesh, spin-polarised, light settings) on 4 vCPUs, summing to 2.7 min.", "r²SCAN+rVV10 single point, 13 runs (spin-polarised): from 16 s (20 atoms, 108 k-points, light settings) to 98 s (20 atoms, 512 k-points) on 16 vCPUs, summing to 10 min.", "r²SCAN+rVV10 relaxation, 6 runs (spin-polarised): from 32 s (10 atoms, 432 k-points, 6 steps) to 5.0 min (20 atoms, 200 k-points, 9 steps) on 16 vCPUs, summing to 23 min.", "r²SCAN+rVV10 single point with band energies (20 atoms, 512 k-points, bands at 324 k-points, spin-polarised): 2.2 min on 16 vCPUs (Intel Xeon).", "Together these used 9.5 vCPU-hours."]}}